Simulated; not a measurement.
{"formula": "TiTa5Mn6", "space_group": "Cmmm", "property": "electric field gradients and quadrupole couplings", "method": {"name": "r²SCAN", "program": "dft", "known_error": "In our tests on 74 crystals, 83 quadrupole couplings of various elements lay typically 10% from the measured ones, and within 25% four times in five, though small ones can be far off."}, "notes": ["Spin–orbit coupling is left out, which can move the gradients at and beside Ta. In our tests it moved some heavy elements' by next to nothing, and Bi's in Bi₂Se₃ by over half."], "caution": "Some of these results are doubtful; see the notes after them.", "values": {"sites": null}, "structure": {"cell": {"a": 4.287, "b": 12.855, "c": 6.065}, "sites": [["Ti", "2a", 0, 0, 0], ["Ta", "2d", 0, 0, 0.5], ["Ta", "4i", 0, 0.3348, 0], ["Ta", "4j", 0, 0.3337, 0.5], ["Mn", "4l", 0, 0.5, 0.2498], ["Mn", "8n", 0, 0.1667, 0.2496]], "relaxed_in": "r²SCAN", "starting_structure": "a calculated one from the Alexandria database"}, "ground_state": {"method": "r²SCAN", "program": "dft", "energy_above_hull_meV_per_atom": 0, "magnetic_order": "none"}, "notes_on_the_results": {"notes": ["The gradients are for atoms at rest. Vzz is the tensor's principal value of largest size, in 10²¹ V/m², and η its asymmetry. C_Q is the size of eQVzz/h, for ⁵⁵Mn, which has spin 5/2 and Q = +330 mb (Stone, IAEA, INDC(NDS)-0833, 2021). A site's number counts its element's sites in the structure's order. None is given as a value, since a gradient at Mn didn't settle.", "The gradient at Mn1 didn't settle, since its Vzz of about +0.14 changes by 0.12 on a coarser mesh of k-points.", "The gradient at Mn2 didn't settle, since its Vzz of about +0.16 changes by 0.12 on a coarser mesh of k-points.", "Vzz at other sites: Ti −0.13, Ta1 +2.46, Ta2 −1.33, Ta3 +0.26 (with η = 0.86, so of unsure sign). Vzz at Ti and Ta3 is unsure, since it changes much with the k-points.", "At another element's site that isn't called unsure, a coarser mesh of k-points may change the gradient by up to a quarter, or by 0.04 × 10²¹ V/m² where it is small."]}, "run_times": {"this_property": ["r²SCAN single point with electric field gradients (12 atoms, 1,050 k-points): 15 s on 16 vCPUs (AMD EPYC).", "r²SCAN single point with electric field gradients (12 atoms, 540 k-points): 39 s on 4 vCPUs (AMD EPYC).", "Together these used 6.6 vCPU-minutes."]}}